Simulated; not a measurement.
{"material": "amorphous Ta₈₆Ti₈Ga₆ oxide", "family": "optical oxide films and glasses", "design": {"base": "Ta", "second": "Ti", "second_percent": 8, "third": "Ga", "third_percent": 6, "fourth": null, "fourth_percent": 0}, "nominal_atomic_percent": {"Ga": 1.76, "O": 70.59, "Ta": 25.29, "Ti": 2.35}, "method": "One cell of this glass, which learned potentials quenched from the melt and DFT then relaxed. One cell's values scatter about the glass's. Springs kept the hot anions from pairing. So fast a quench leaves more disorder than a real glass has, and the composition may really crystallise or unmix. VASP then calculated the cells in r²SCAN+rVV10 at one k-point, without spin. A cell counts as relaxed if no force is over 0.15 eV/Å. A learned potential proposes how the ions follow a strain or a field, and directions in which it slides are pinned. That can leave one cell's modulus a fifth too high. The moduli are Voigt's averages, an upper bound. Neighbours are counted within 1.32 times the cation's usual distance to its three nearest anions, and their means are over the cations. The mean bond length averages each kind of bond's median. The formation energy is from the elements' crystals and molecules, whose runs had their own cutoff and k-meshes, with no correction. The electrons' responses are plain r²SCAN's. The spectrum is of independent electrons on a finer mesh, with the empty bands raised by HSE06's shift. Tauc's line is fitted where α is 30,000 to 200,000 per cm, and no gap is given where it ends well below the cells' lowest transitions. The index is at 633 nm, from ε∞ in a finite field, with that spectrum's dispersion.", "check_against_measurements": {"summary": "Against measurements on dense films and bulk glasses of oxides and oxynitrides, this method's mean error, and its root-mean-square error in a change, were: density 1% low and 5% (45 cases); Young's modulus 18% low and 21% (29 cases); index 1% high and 3% (34 cases); dielectric constant κ 3% low and 37% (76 cases); Tauc gap 13% low and 23% (31 cases, and 1 with no value). Over amorphous materials of all sorts, they were 1% high and 2% for 50 bond lengths, and 1% high and 13% for 53 coordination numbers. No formation energy or thermal conductivity was compared.", "properties": {"density": {"bar": "met", "least_change_taken_as_resolved": "12%"}, "Young's modulus": {"bar": "missed, with an error in a change of 21% (23% among films), against a bar of 11% and 64% for predicting no change", "least_change_taken_as_resolved": "26%"}, "refractive index": {"bar": "missed, with an error in a change of 4.1% among films, against a bar of 3.5% and 19% for predicting no change", "least_change_taken_as_resolved": "7%"}, "dielectric constant κ": {"bar": "missed, with an error in a change of 37% (45% among films), against a bar of 15% and 90% for predicting no change", "least_change_taken_as_resolved": "57%"}, "Tauc gap": {"bar": "missed, with an error in a change of 23%, against a bar of 9% and 39% for predicting no change", "least_change_taken_as_resolved": "26%"}, "mean bond length": {"bar": "missed, with an error in a change of 2.7% among films, against a bar of 2% and 22% for predicting no change", "least_change_taken_as_resolved": "4%"}, "mean coordination number": {"bar": "missed, with an error in a change of 13% (15% among films), against a bar of 10% and 69% for predicting no change", "least_change_taken_as_resolved": "17%"}}}, "atoms_in_the_cell": {"Ga": 1, "O": 70, "Ta": 25, "Ti": 3}, "density_g_per_cm3": 6.895, "youngs_modulus_gpa": 71.184, "mean_coordination": 5.345, "mean_bond_length_angstrom": 1.923, "formation_energy_ev_per_atom": -2.994, "static_dielectric_constant": 19.952, "refractive_index": 2.077, "tauc_gap_ev": 4.534, "bulk_modulus_gpa": 49.202, "shear_modulus_gpa": 28.273, "electronic_dielectric_constant": 4.135, "hse06_gap_between_levels_at_gamma_ev": 4.752, "failures": [], "structure_from_the_learned_potential": {"cubic_cell_side_angstrom": 11.303, "positions_angstrom": {"Ga": [[6.246, 1.697, 10.804]], "O": [[2.982, 8.682, 4.966], [4.383, 10.011, 7.008], [10.872, 4.009, 0.672], [4.736, 9.623, 2.864], [7.927, 10.134, 5.602], [2.872, 7.21, 7.341], [4.646, 2.505, 11.202], [8.871, 5.56, 0.508], [4.723, 5.242, 8.267], [0.854, 5.22, 8.28], [2.47, 6.486, 3.422], [2.116, 9.825, 2.646], [8.074, 3.683, 7.383], [1.016, 9.755, 6.638], [8.503, 10.816, 10.389], [0.844, 3.682, 4.33], [9.597, 10.216, 1.563], [7.306, 10.048, 2.602], [10.744, 6.798, 10.593], [2.589, 3.448, 8.035], [3.81, 0.807, 2.21], [5.149, 6.402, 11.218], [3.123, 0.882, 8.469], [5.933, 0.866, 4.143], [5.919, 3.644, 5.72], [6.558, 5.984, 6.256], [2.197, 9.264, 8.801], [11.004, 9.593, 10.409], [1.356, 1.668, 6.253], [6.415, 0.268, 7.059], [9.428, 6.025, 7.578], [0.509, 0.256, 8.761], [7.86, 2.494, 10.236], [9.698, 2.898, 4.73], [6.073, 8.334, 5.423], [7.256, 5.043, 3.746], [7.921, 7.609, 3.459], [9.789, 9.944, 7.784], [7.519, 7.798, 0.543], [5.939, 0.448, 9.476], [10.227, 8.438, 5.245], [6.884, 4.261, 0.371], [1.215, 2.611, 10.032], [0.716, 0.399, 0.73], [3.451, 3.518, 3.909], [6.397, 0.713, 1.033], [3.177, 5.06, 6.054], [0.912, 1.013, 3.469], [3.276, 7.898, 1.226], [5.528, 2.898, 2.68], [2.753, 6.027, 9.896], [10.358, 5.28, 2.813], [10.346, 0.421, 5.31], [10.859, 2.648, 7.812], [10.147, 7.764, 1.831], [1.332, 6.053, 1.018], [7.112, 5.611, 9.205], [4.981, 6.967, 3.45], [9.703, 4.219, 9.714], [7.031, 9.318, 8.146], [8.65, 0.948, 8.142], [8.704, 3.232, 2.139], [10.004, 1.713, 0.06], [0.79, 6.087, 5.525], [2.038, 2.519, 1.533], [3.666, 4.696, 1.336], [11.183, 7.669, 7.969], [9.372, 5.742, 5.132], [5.58, 2.822, 8.164], [4.19, 1.577, 6.001]], "Ta": [[8.397, 8.612, 1.958], [1.497, 1.862, 8.161], [0.399, 9.634, 8.574], [5.004, 2.582, 4.596], [9.034, 4.389, 3.786], [3.192, 6.246, 0.381], [5.795, 11.177, 2.574], [10.785, 6.14, 1.139], [10.535, 6.807, 6.141], [8.801, 3.593, 0.334], [4.87, 1.179, 7.739], [6.354, 4.644, 7.523], [9.693, 10.124, 5.965], [10.131, 10.968, 0.01], [0.565, 2.407, 0.377], [2.778, 8.996, 6.871], [4.026, 2.86, 1.587], [2.195, 5.014, 4.523], [0.141, 1.967, 4.869], [10.63, 5.873, 8.994], [2.863, 5.357, 8.028], [6.929, 6.007, 11.013], [6.507, 6.757, 4.442], [3.396, 8.298, 3.156], [9.145, 2.704, 8.487]], "Ti": [[6.267, 9.721, 6.564], [1.981, 0.211, 2.214], [7.514, 10.963, 8.806]]}}, "structure_relaxed_by_dft": {"cubic_cell_side_angstrom": 11.215, "positions_angstrom": {"Ga": [[6.135, 1.701, 10.617]], "O": [[2.884, 8.705, 4.962], [4.351, 10.061, 7.009], [10.768, 3.984, 0.591], [4.653, 9.578, 2.876], [7.971, 9.806, 5.59], [2.863, 7.258, 7.283], [4.514, 2.47, 11.04], [8.75, 5.441, 0.637], [4.657, 5.1, 8.256], [0.97, 5.176, 8.54], [2.257, 6.508, 3.379], [2.009, 9.82, 2.703], [7.996, 3.585, 7.235], [0.895, 9.744, 6.637], [8.479, 10.673, 10.359], [0.897, 3.633, 4.606], [9.596, 10.14, 1.666], [7.242, 10.007, 2.543], [10.367, 6.759, 10.569], [2.498, 3.465, 7.674], [3.73, 0.881, 2.321], [5.188, 6.423, 11.214], [3.145, 0.887, 8.464], [5.976, 0.891, 4.103], [5.841, 3.62, 5.668], [6.503, 5.935, 6.229], [2.179, 9.294, 8.765], [10.958, 9.442, 10.439], [1.433, 1.303, 6.236], [6.481, 0.225, 6.891], [9.436, 5.79, 7.442], [0.415, 0.333, 8.828], [7.802, 2.409, 10.079], [9.537, 2.922, 4.763], [5.858, 8.246, 5.384], [7.133, 4.988, 3.667], [7.74, 7.577, 3.462], [9.67, 9.813, 7.823], [7.562, 7.754, 0.52], [5.937, 0.363, 9.336], [10.307, 8.355, 5.154], [6.803, 4.168, 0.266], [1.248, 2.664, 9.876], [0.74, 0.428, 0.762], [3.426, 3.543, 3.817], [6.231, 0.695, 0.943], [3.344, 5.22, 5.928], [0.804, 1.117, 3.551], [3.201, 7.946, 1.2], [5.51, 2.892, 2.6], [2.891, 6.185, 9.739], [10.402, 5.06, 2.797], [10.145, 0.421, 5.293], [10.812, 2.629, 7.346], [10.083, 7.641, 1.979], [1.31, 6.045, 0.845], [7.1, 5.573, 9.095], [4.8, 6.881, 3.414], [9.633, 4.116, 9.577], [6.984, 9.184, 8.102], [8.665, 0.921, 8.062], [8.612, 3.082, 2.094], [9.946, 1.689, 0.029], [0.85, 5.955, 5.67], [1.989, 2.562, 1.541], [3.624, 4.713, 1.269], [11.062, 7.583, 7.964], [9.276, 5.763, 4.928], [5.569, 2.711, 8.061], [4.15, 1.527, 5.908]], "Ta": [[8.358, 8.551, 1.987], [1.588, 1.858, 8.053], [0.363, 9.658, 8.61], [4.969, 2.551, 4.519], [8.916, 4.286, 3.673], [3.209, 6.298, 0.33], [5.726, 11.116, 2.536], [10.695, 6.059, 1.17], [10.433, 6.68, 6.034], [8.716, 3.485, 0.277], [4.89, 1.041, 7.606], [6.308, 4.574, 7.477], [9.74, 9.973, 5.97], [10.102, 10.865, 0.089], [0.582, 2.414, 0.314], [2.729, 9.05, 6.841], [3.981, 2.88, 1.544], [2.224, 5.003, 4.501], [0.08, 1.977, 5.087], [10.579, 5.92, 8.938], [2.849, 5.404, 7.895], [6.936, 5.964, 10.922], [6.348, 6.668, 4.396], [3.272, 8.284, 3.137], [9.168, 2.692, 8.287]], "Ti": [[6.281, 9.593, 6.498], [1.893, 0.316, 2.331], [7.564, 10.815, 8.748]]}}, "run_times": ["melt and quench on the learned potential PET-MAD-S 1.6 (with VASP's single points, to correct its pressure), 6 runs (98 to 102 atoms): 7,706 to 10,685 s each on 4 vCPUs (AMD EPYC).", "r²SCAN+rVV10 relaxation in VASP, 6 runs (98 to 102 atoms): 928 to 5,994 s each on 16 vCPUs (AMD EPYC).", "r²SCAN response to a field in VASP, 4 runs (99 to 102 atoms): 2,406 to 5,158 s each on 16 vCPUs (AMD EPYC).", "r²SCAN+rVV10 force constants in VASP, 4 runs (99 to 102 atoms): 1,341 to 2,041 s each on 16 vCPUs (AMD EPYC, Intel Xeon).", "r²SCAN+rVV10 elastic constants in VASP, 6 runs (98 to 102 atoms): 2,393 to 3,470 s each on 16 vCPUs (AMD EPYC).", "HSE06 levels in VASP, 4 runs (99 to 102 atoms): 225 to 790 s each on 16 vCPUs (AMD EPYC, Intel Xeon).", "r²SCAN optical spectrum in VASP, 4 runs (99 to 102 atoms): 744 to 1,848 s each on 16 vCPUs (AMD EPYC, Intel Xeon).", "r²SCAN response to a field in VASP (again, by damped steps, as the Born charges had missed their sum rule) (102 atoms): 4,313 s on 16 vCPUs (AMD EPYC)."]}